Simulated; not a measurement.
{"formula": "SrEuCd2Sn2", "space_group": "P3m1", "property": "relaxed structure and formation energy", "method": {"name": "r²SCAN", "program": "dft", "known_error": "On alloys and other crystals with few anions or none in our tests, it missed measured formation enthalpies by 0.05 eV per atom and volumes by 1.5% on average. Its competing phases and elements may have used any of our builds. Put on one zero, their energies agreed within 0.13 meV per atom in nine of ten, but about one magnetic run in fifty ended in another state."}, "notes": ["A learned potential took the relaxation's first steps, and DFT finished it. No distortion of lower symmetry was looked for, except any that an order of spins or orbitals brings, so the crystal may be unstable against one.", "The values with spin–orbit coupling rest on a further run, with no atom moved and the spins started along c. All the others leave it out.", "The hull is built from a list of measured and predicted phases of these elements, in the same method. Most of those were relaxed by a learned potential and then loosely by DFT, which in a few left the potential's cell as it was.", "The states at the Fermi level are averaged over about 0.1 eV.", "A label such as Cd1 counts that element's sites, in the structure's order.", "Our list of phases has no other structure of this formula, so none was compared.", "So a metal's formation energy can be about 0.1 eV too high for each Sn atom, as our fit to measured intermetallics also finds, with a wide scatter. That changes its energy above the hull only where elemental Sn is a competing phase.", "r²SCAN can choose the wrong magnetic order in a metal."], "caution": "Some of these results are doubtful; see the notes after them.", "values": {"formation_energy_eV_per_atom": -0.635, "energy_above_hull_meV_per_atom": 3, "cohesive_energy_eV_per_atom": 2.74, "band_gap_eV": 0.0, "states_at_fermi_level_per_eV_per_atom": 0.11, "unenhanced_sommerfeld_coefficient_mJ_per_K2_per_mol_of_atoms": 0.25, "density_g_per_cm3": 6.81, "volume_Å3_per_atom": 28.51, "magnetic_order": "antiferromagnetic", "kind_of_order_is_decided_in_this_method": false, "net_moment_μB_per_formula_unit": 0.0, "formation_energy_with_spin_orbit_eV_per_atom": -0.636, "band_gap_with_spin_orbit_eV": 0.0, "states_at_fermi_level_with_spin_orbit_per_eV_per_atom": 0.14, "dimensions_of_bonding": 3, "is_polar": true, "nearest_neighbours_Å": {"Cd–Sn": 2.94, "Eu–Cd": 3.27, "Sr–Cd": 3.33}, "neighbours": {"Sr": "6 Cd (3 at 3.33 and 3 at 3.75 Å), 6 Sn (3 at 3.34 and 3 at 3.72 Å) and 2 Eu at 4.02 and 4.03 Å", "Eu": "6 Cd (3 at 3.27 and 3 at 3.69 Å), 6 Sn (3 at 3.30 and 3 at 3.66 Å) and 2 Sr at 4.02 and 4.03 Å", "Cd1": "4 Sn (3 at 2.94 and 1 at 3.43 Å), 3 Sr at 3.33 Å and 3 Eu at 3.69 Å", "Cd2": "4 Sn (3 at 2.94 and 1 at 3.24 Å), 3 Eu at 3.27 Å and 3 Sr at 3.75 Å", "Sn1": "4 Cd (3 at 2.94 and 1 at 3.43 Å), 3 Sr at 3.34 Å and 3 Eu at 3.66 Å", "Sn2": "4 Cd (3 at 2.94 and 1 at 3.24 Å), 3 Eu at 3.30 Å and 3 Sr at 3.72 Å"}, "lowest_mixture_of_other_formulas": [{"formula": "EuCdSn", "space_group": "P6_3mc", "share_of_atoms": 0.5, "formation_energy_eV_per_atom": -0.646, "structure_is_from": "the Materials Project"}, {"formula": "SrCdSn", "space_group": "P6_3mc", "share_of_atoms": 0.5, "formation_energy_eV_per_atom": -0.629, "structure_is_by_analogy": true}], "energy_above_that_mixture_meV_per_atom": 3}, "structure": {"cell": {"a": 4.952, "c": 8.054}, "sites": [["Sr", "1a", 0, 0, 0], ["Eu", "1a", 0, 0, 0.5006], ["Cd", "1b", "1/3", "2/3", 0.2108], ["Cd", "1c", "2/3", "1/3", 0.6979], ["Sn", "1b", "1/3", "2/3", 0.7851], ["Sn", "1c", "2/3", "1/3", 0.2959]], "relaxed_in": "r²SCAN", "before_relaxation": {"source": "a calculated one from the Open Quantum Materials Database", "space_group": "P3m1", "cell": {"a": 4.952, "c": 7.894}, "sites": [["Sr", "1a", 0, 0, 0], ["Eu", "1a", 0, 0, 0.5005], ["Cd", "1b", "1/3", "2/3", 0.2117], ["Cd", "1c", "2/3", "1/3", 0.6944], ["Sn", "1b", "1/3", "2/3", 0.7845], ["Sn", "1c", "2/3", "1/3", 0.2984]]}}, "notes_on_the_results": {"notes": ["The formation energy is relative to fcc Sr (ferromagnetic in r²SCAN, unlike the real metal; the moments lower that metal by about 8 meV per Sr atom), distorted bcc Eu (antiferromagnetic in r²SCAN), hcp Cd and grey Sn.", "The magnetic order is undecided, since the lowest states are too close to rank with confidence.", "It has no gap, as the valence and conduction bands overlap, by at least 0.46 eV.", "With spin–orbit coupling it has no gap, as the valence and conduction bands overlap by at least 0.40 eV. Without it there is none, as they overlap by at least 0.46 eV. The two overlaps come from different k-points, so a change in them needn't all be the coupling's."]}, "run_times": {"relaxation_and_ground_state": ["The learned potential PET-OMat, first guess at the structure, which DFT may not use (6 atoms): 8 s on 4 vCPUs (AMD EPYC).", "r²SCAN single point, 5 runs (6 atoms, spin-polarised): from 22 s (75 k-points) to 43 s (600 k-points) on 4 vCPUs (Intel Xeon), summing to 2.5 min.", "r²SCAN single point, 4 runs (12 atoms, spin-polarised): from 12 s (192 k-points, light settings) to 38 s (256 k-points, light settings) on 16 vCPUs (Intel Xeon), summing to 1.8 min.", "r²SCAN relaxation (6 atoms, 288 k-points, spin-polarised, 6 steps): 30 s on 16 vCPUs (Intel Xeon).", "r²SCAN single point with band energies, 2 runs (12 atoms, 300 k-points, spin-polarised): 37 s (bands at 26 k-points) and 81 s (bands at 95 k-points) on 16 vCPUs (Intel Xeon).", "r²SCAN single point with density of states (12 atoms, 72 k-points, 576-point k-mesh for the density of states, spin-polarised): 30 s on 16 vCPUs (Intel Xeon).", "r²SCAN+SOC single point with density of states (12 atoms, 72 k-points, 576-point k-mesh for the density of states): 84 s on 16 vCPUs (Intel Xeon).", "r²SCAN+SOC single point with band energies (12 atoms, 72 k-points, bands at 10 k-points): 39 s on 16 vCPUs (Intel Xeon).", "Together these used 2.0 vCPU-hours."]}}